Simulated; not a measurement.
{"formula": "Ti2Co", "space_group": "Cmcm", "property": "magnetic ground state among collinear orders", "method": {"name": "r²SCAN", "program": "dft", "known_error": "On metals of V to Ni other than oxides and halides in our tests, it told rightly whether a magnet has a net moment or is an antiferromagnet in 82 of 96, made strong magnets' net moments 14% too large on average, and gave moments to 13 of 22 that have no magnetic order. Its competing phases and elements may have used any of our builds. Put on one zero, their energies agreed within 0.13 meV per atom in nine of ten, but about one magnetic run in fifty ended in another state."}, "notes": ["The moments are spins alone, and a site's is that within a sphere whose radius is about 0.4 of its atom's shortest bond.", "A label such as Ti1 counts that element's sites, in the structure's order.", "The polarisation is averaged over about 0.1 eV.", "Moments that are too large can reverse the polarisation's sign, as they do in iron.", "r²SCAN puts the magnetic metals Cr, Fe and Co too low in energy beside many of their compounds, so one that has been made can seem unstable, most of all where that element is among its competing phases.", "In our tests r²SCAN made most magnetic metals' net moments too large, a few by over half. A weak moment can be several times too large, and even a large one may not be real."], "caution": "Some of these results are doubtful; see the notes after them.", "values": {"magnetic_order": "ferrimagnetic", "kind_of_order_is_decided_in_this_method": true, "net_moment_μB_per_formula_unit": 0.03, "magnetisation_T": 0.008, "site_moments_μB": {"Ti1": -0.33, "Ti2": -0.49, "Co": 1.34}, "spin_polarisation_at_fermi_level_percent": 40, "list_of_orders": [{"order": "the ground state's order (spins opposed in all of the Co–Ti2 pairs at 2.60 Å, none of the Co–Co pairs at 2.98 Å, none at 5.25 Å and none at 6.79 Å)", "energy_meV_per_magnetic_atom": 0}, {"order": "spins opposed in all of the Co–Ti2 pairs at 2.60 Å, all of the Co–Co pairs at 2.98 Å, none at 5.25 Å and all at 6.79 Å", "energy_meV_per_magnetic_atom": 31}, {"order": "spins opposed in none of the Co–Co pairs at 2.98 Å, all at 5.25 Å and all at 6.79 Å (no moment on Ti)", "energy_meV_per_magnetic_atom": 48}]}, "structure": {"cell": {"a": 3.073, "b": 13.216, "c": 4.283}, "sites": [["Ti", "4c", 0, 0.0779, 0.25], ["Ti", "4c", 0, 0.7631, 0.25], ["Co", "4c", 0, 0.4216, 0.25]], "relaxed_in": "r²SCAN", "starting_structure": "a calculated one from the Open Quantum Materials Database"}, "ground_state": {"method": "r²SCAN", "program": "dft", "energy_above_hull_meV_per_atom": 43}, "notes_on_the_results": {"notes": ["By their coarse meshes of k-points, the list's energies can be several meV off.", "Another structure of this formula, one built by analogy with a form of Ti₂Rh, in space group I4/mmm, lies 29 meV per atom below the crystal.", "The sites' moments are largely cancelled by an opposed spin that is spread over the other atoms and between them.", "This is the lowest state found from 21 collinear starts. The list's distances and energies, per Co, are from rougher runs with fewer k-points, on the structure relaxed from parallel spins. Some spins of a parallel start turned over by themselves, so there is no relaxed parallel state to compare with. The list leaves out further states, from +57 up."]}}